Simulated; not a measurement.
{"formula": "TaVC", "space_group": "P3m1", "property": "plasma frequency and Fermi velocity", "method": {"name": "r²SCAN", "program": "The DFT code and BoltzTraP2 26.3.1", "known_error": "In our tests on 28 metals, its plasma frequencies missed the measured ones by 13% in the median and were mostly too high, most of all in the magnets Fe and FeSn, at 1.7 and 2.6 times the measured."}, "notes": ["BoltzTraP2 interpolated the bands from 4642 irreducible k-points. The sums over the Fermi surface are at 300 K, without spin–orbit coupling. The plasma frequency is Drude's, unscreened. All electrons are taken to have one mean free path λ, which isn't calculated. Correlations that make electrons heavier are left out."], "structure": {"cell": {"a": 3.01, "c": 4.723}, "sites": [["Ta", "1a", 0, 0, 0], ["V", "1b", "1/3", "2/3", 0.4948], ["C", "1c", "2/3", "1/3", 0.7241]], "relaxed_in": "r²SCAN", "starting_structure": "a calculated one from the Alexandria database"}, "values": {"plasma_frequency_eV": 2.97, "rms_fermi_velocity_1e5_m_per_s": 3.81, "resistivity_times_mean_free_path_1e-16_ohm_m2": 23.2, "lowest_plasma_frequency_eV": 2.88, "highest_plasma_frequency_eV": 3.15, "resistivity_times_mean_free_path_along_best_axis_1e-16_ohm_m2": 21.0, "resistivity_times_mean_free_path_along_worst_axis_1e-16_ohm_m2": 24.5}, "ground_state": {"method": "r²SCAN", "program": "dft", "energy_above_hull_meV_per_atom": 58, "magnetic_order": "none"}, "notes_on_the_results": {"notes": ["The plasma frequency is 2.88 eV in the ab plane and 3.15 along c, with a root mean square of 2.97. On their own k-mesh, these sums have 0.29 states per eV and atom at the Fermi level.", "The resistivity times λ is 24.5 × 10⁻¹⁶ Ω m² in the ab plane and 21.0 along c, with a harmonic mean of 23.2."]}, "run_times": {"this_property": ["r²SCAN single point with band energies, 6 runs (3 atoms, 1,521 k-points): from 8 s (bands at 320 k-points) to 21 s (bands at 1,676 k-points) on 4 vCPUs (AMD EPYC), summing to 75 s.", "r²SCAN single point with band energies, 2 runs (3 atoms, 1,521 k-points, bands at 2,321 k-points): 8 s each on 16 vCPUs (AMD EPYC).", "BoltzTraP2, band interpolation and Boltzmann transport, 3 runs (3 atoms, 4 bands): from 9 s (656 irreducible k-points) to 21 s (1,676 irreducible k-points) on 4 vCPUs (AMD EPYC), summing to 40 s.", "BoltzTraP2, band interpolation and Boltzmann transport (3 atoms, 4 bands, 4,642 irreducible k-points): 84 s on 32 vCPUs (Intel Xeon).", "Together these used 57 vCPU-minutes."]}}